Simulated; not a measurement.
{"property": "core-level binding energies and their shifts (XPS)", "surface": "amorphous SiO₂ with 4.1 Si–CH₃ per nm²", "species": "HfBr4 (hafnium tetrabromide), adsorbed whole. Its Hf is bonded to 2 O of the surface.", "structure_from": "r²SCAN+rVV10 in our DFT code relaxed it, after a search with a learned potential. It's the lowest structure found in which the adsorbate stays whole, and its reactions, which may lead lower, weren't searched for. In that functional it lies at -0.89 eV from the clean slab and the free adsorbate.", "series": ["Core levels after adsorption of compounds of Hf on amorphous SiO₂ with 4.1 Si–CH₃ per nm², changing the ligands", "Core levels after adsorption of HfBr4 on the metals, nitrides and oxides that meet in selective deposition, changing the surface", "Core levels after adsorption of HfBr4 on amorphous SiO₂, changing how the surface is ended"], "slab": "The slab was cut from a glass that the learned potential PET-MAD-S 1.6 quenched from the melt, and that r²SCAN+rVV10 relaxed to zero stress. Its lower part is held, and the cut bonds there are capped with H or OH. That potential chose which silanols to condense, and annealed the top, and r²SCAN+rVV10 then chose among several forms. CH₃ took the place of every silanol's OH, and one Si bears two. Here its cell has 54 O, 29 Si, 24 H, 6 C, Hf and 4 Br in all, on 1.45 nm², which makes 0.69 of the added species per nm². This is one patch of 1.5 nm² of one glass, whose sites differ from each other and from other patches'. It has strained small rings, and hollows about 5 Å deep. Its CH₃ are crowded, so taking one off can also release strain.", "definition": "A binding energy is the energy that takes one electron out of that atom's core shell, with the other electrons relaxed and the nuclei held, as in the main line of an X-ray photoelectron spectrum (XPS). It counts from the clean face's vacuum level, with the substrate's own lines held where they are on the clean face, as spectra are aligned in practice. A measured spectrum counts from the sample's Fermi level, and so lies several eV lower, so it's the distances between the lines here, the substrate's included, that compare with one. A shift is this line less the other, so that a positive one is a higher binding energy. Its initial-state part is the change in the depth of the shell's Kohn–Sham level without a hole, and its final-state part is the rest, which is negative where the hole is better screened. Satellites, multiplets and vibrations are left out.", "method": "Plane-wave PAW DFT in VASP 6.6.1, in r²SCAN, HSE06 and PBEsol, all on that one structure, with a cutoff of 450 eV, real-space projectors, Gaussian smearing of 0.05 eV, the Γ point, and the Coulomb kernel cut off across the vacuum. The PAW files are O, Si_GW, H, C, Hf_sv_GW and Br_GW. Each energy is the difference of two self-consistent total energies, with and without the hole (ΔSCF). The hole is spherical and has no spin, and the rest of the core is frozen. The runs have no spin. The electron leaves the slab. Our own classical correction turns the thin slab, with a hole in every cell, into a thick solid with one hole. It treats the hole as a charge in a layered dielectric (after Komsa and Pasquarello, Phys. Rev. Lett. 110, 095505, 2013), whose permittivity is the slab's own answer to a field in r²SCAN. With a hole the bands' fillings are held, with few or no empty bands, so VASP's warnings of too few bands and of their order are expected. The energy is minimised until a step gains under 3 meV, or for at most 16 steps (twice, if those still gain over 30), in PBEsol from the ground state's orbitals, and then in each other functional from the last one's. That aims at the state which grows out of the ground state, though where the hole pulls an empty level down, electrons can drift into it. Charges are Bader's, from critic2, and count the hole's own. They're only a rough guide to a shift, since a hole makes its atom's basin swell, and the border between two atoms of one element moves easily. So a species' gain of Bader electrons overstates what the hole draws from the slab, most of all where its atom is bonded to the surface. A bond here is a distance within about 0.4 Å of the sum of two covalent radii.", "scale": "The calculation gives only differences, so each functional is made to match one measured line of each element, which no shift depends on: Hf 4f7/2 at 14.2 eV from the Fermi level in hafnium (as given by the X-Ray Data Booklet), with HSE06 made to match r²SCAN on HfCl4 gas instead; Br 3d5/2 at 77.36 eV in HBr gas (as given by Beach, 1985); O 1s at 539.9 eV in H2O gas (as given by Ozaki et al., 2016); Si 2p3/2 at 107.1 eV in SiH4 gas (our estimate from the 107.3 eV that Ozaki et al., 2016 give for Si 2p, which we take for the doublet's centre). ", "known_errors": "Our lab check was on OH, water and small molecules on oxides, half of them on TiO₂. r²SCAN missed 14 measured shifts between two lines of one element in one sample by 0.30 eV on average, or 11% of their mean size (HSE06 by 0.31 eV and PBEsol by 0.29 eV), and by 1.1 at most, and had the right sign in 14 of the 14 of 0.2 eV or more. It missed 4 distances between lines of unlike elements by 0.34 eV on average, or 0.16% (HSE06 by 0.26 eV and PBEsol by 0.53 eV), and by 0.5 at most. That met our own marks. It had no case like this one, with such a species on this sort of substrate, so these values' errors may be larger. A transition metal's own line in a compound is less sure: r²SCAN missed 6 measured shifts of Ti, Cr, Fe and Co between gases by 0.45 eV on average, or 18% (HSE06 by 0.30 eV). The scale of Hf is set in a metallic crystal, and carries over to other materials less well. On such scales r²SCAN's binding energies of gases were off from measurements by -0.1 to +0.1 eV for Sn, -1.2 to -0.3 eV for Ti, -1.1 to -0.3 eV for Cr, +0.3 to +0.4 eV for Fe and +0.2 to +0.9 eV for Co (at most 0.3%), and no other element was tested. A distance between such a line and another element's has that error too, and shifts between like compounds should be surer. On the molecules by which we chose the PAW files, r²SCAN's shifts differed on average from those of all-electron PySCF, whose whole core relaxes, by 0.04 eV for Hf (2%; 3 molecules; 0.25 eV in the final-state part alone), 0.08 eV for Br (3%; 4 molecules; 0.01 eV in the final-state part alone), 0.03 eV for O (2%; 8 molecules; 0.05 eV in the final-state part alone) and 0.18 eV for Si (7%; 6 molecules; 0.11 eV in the final-state part alone). In tests on a few insulators and semiconductors, a line moved by 0.03 eV on average and 0.16 at most with the holes twice as far apart, at the same coverage (21 holes, in PBEsol); by 0.03 eV on average and 0.10 at most with a thicker slab (9 holes, in PBEsol); by 0.01 eV on average and 0.08 at most with a finer k-mesh (15 holes, in PBEsol); by 0.03 eV on average and 0.13 at most with a cutoff of 600 eV and exact projectors (9 holes, in r²SCAN). Between our thin slabs of one compound, the distance of the substrate's own lines from each other varies by up to about 0.4 eV (0.7 in SrTiO₃). No shift of a surface species from a free molecule was checked against measurements, and such a one also has the error of the face's vacuum level. The lines are for this coverage, and include the field of the species in the other cells. In three PBEsol tests outside metals, a quarter of the coverage moved a line by 0.14 to 0.37 eV, or 14 to 27% of the species' change to the vacuum level. A line also depends on its structure: bonds 0.02 Å shorter moved one molecule's Hf 4f by 0.22 eV.", "substrate": {"about": "Its own lines are of a hole on one atom near the clean slab's middle, which is only 5 Å under its outermost atoms, moved by their initial-state shifts to the mean of that element's atoms there.", "binding_energy_eV": {"Si 2p3/2": {"r²SCAN": 108.09, "HSE06": 108.1, "PBEsol": 107.83}, "O 1s": {"r²SCAN": 537.34, "HSE06": 537.28, "PBEsol": 537.31}}, "standard_deviation_of_those_atoms'_levels_in_r²SCAN_eV": {"Si": 0.22, "O": 0.18}, "electronic_permittivity_in_the_slab's_middle_in_r²SCAN": 2.3, "change_of_the_vacuum_level_from_the_clean_face's_in_r²SCAN_eV": 1.12}, "lines": [{"line": "Hf 4f7/2", "atom": "Hf1", "which_is": "Hf in HfBr4, bonded to 4 Br, and to 2 O of the surface", "atoms_like_it_with_itself": 1, "bond_lengths_ang": {"Br": [2.47, 2.48, 2.55, 2.56], "surface O": [2.35, 2.41]}, "height_over_the_clean_face's_outermost_heavy_atom_ang": 0.5, "binding_energy_eV": {"r²SCAN": 22.06, "HSE06": 22.07, "PBEsol": 21.62}, "shifts": [{"from": "free HfBr4's Hf bonded to 4 Br", "eV": {"r²SCAN": -1.82, "HSE06": -1.81, "PBEsol": -1.88}, "initial-state_part_in_r²SCAN_eV": -1.11, "final-state_part_in_r²SCAN_eV": -0.71}], "in_r²SCAN": {"bader_charge_without_and_with_the_hole_e": [2.29, 2.21], "species'_gain_of_bader_electrons_with_the_hole": 0.14, "correction_for_the_hole's_images_already_included_eV": 2.43}}, {"line": "Br 3d5/2", "atom": "Br2", "which_is": "Br in HfBr4, bonded to Hf", "atoms_like_it_with_itself": 4, "bond_lengths_ang": {"Hf": [2.55]}, "height_over_the_clean_face's_outermost_heavy_atom_ang": 0.1, "binding_energy_eV": {"r²SCAN": 73.43, "HSE06": 73.44, "PBEsol": 73.44}, "shifts": [{"from": "free HfBr4's Br bonded to Hf", "eV": {"r²SCAN": -2.75, "HSE06": -2.76, "PBEsol": -2.74}, "initial-state_part_in_r²SCAN_eV": -1.97, "final-state_part_in_r²SCAN_eV": -0.78}], "in_r²SCAN": {"bader_charge_without_and_with_the_hole_e": [-0.61, 0.09], "species'_gain_of_bader_electrons_with_the_hole": 0.09, "range_of_the_like_atoms'_initial-state_shifts_from_this_one_eV": [-0.03, 0.43], "correction_for_the_hole's_images_already_included_eV": 2.37}}, {"line": "O 1s", "atom": "O3", "which_is": "surface O bonded to 2 Si, and to Hf of the species", "atoms_like_it_with_itself": 2, "bond_lengths_ang": {"Si": [1.63, 1.66], "species Hf": [2.35]}, "height_over_the_clean_face's_outermost_heavy_atom_ang": -1.5, "binding_energy_eV": {"r²SCAN": 537.81, "HSE06": 537.8, "PBEsol": 537.76}, "shifts": [{"from": "the substrate's own line", "eV": {"r²SCAN": 0.47, "HSE06": 0.52, "PBEsol": 0.45}, "initial-state_part_in_r²SCAN_eV": 0.7, "final-state_part_in_r²SCAN_eV": -0.23}], "in_r²SCAN": {"bader_charge_without_and_with_the_hole_e": [-1.61, -0.93], "range_of_the_like_atoms'_initial-state_shifts_from_this_one_eV": [0.0, 0.29], "correction_for_the_hole's_images_already_included_eV": 2.26}}], "agreement_of_the_functionals": {"shifts_whose_sign_they_agree_on": 3, "shifts_whose_sign_they_disagree_on": 0, "their_mean_span": "0.05 eV, or 3% of the shifts' mean size"}, "clean_face's_top_atoms'_binding_energies_in_r²SCAN_eV": ["O bonded to 2 Si, 1.6 Å deep: 537.11"], "structure": {"about": "In Å, with z along the outward normal. The atoms with lines are numbered, and the rest of the species and the slab's nearest atoms follow.", "cell_ang": [[12.048, 0.0, 0.0], [-0.184, 12.041, 0.0], [0.0, 0.0, 23.0]], "atoms": ["Hf1 0.00 0.00 0.00", "Br2 0.73 -2.41 -0.38", "O3 1.12 0.43 -2.02", "Br -0.78 2.39 -0.44", "Br 1.91 0.64 1.45", "Br -1.91 -0.58 1.46", "Si -0.05 0.18 -3.13", "Si 2.60 1.00 -2.53", "O -1.14 -0.50 -2.07", "O 2.53 2.52 -2.05", "O 0.51 -0.92 -4.15", "O 2.45 0.99 -4.19", "O -0.61 1.54 -3.76", "H -3.42 2.58 -0.97", "C 3.88 -0.11 -1.87", "H 3.35 -3.09 -1.27", "H 3.61 -1.14 -2.12", "H 3.92 -0.03 -0.78", "H 2.90 -4.77 -1.47", "C 3.72 -4.11 -1.20", "O -1.46 -2.90 -3.15"]}, "run_times": ["the ground state of a slab in VASP, in PBEsol and then r²SCAN and then HSE06, with its answer to a field (118 atoms): 1,517 s on 16 vCPUs (AMD EPYC).", "a core hole of a slab in VASP, in PBEsol and then r²SCAN and then HSE06, 3 runs (118 atoms): 541 to 1,167 s each on 16 vCPUs (AMD EPYC, Intel Xeon)."]}